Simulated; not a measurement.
{"formula": "Cd3ZnS4", "space_group": "P-43m", "property": "point defect", "of": {"defect": "S vacancy"}, "method": {"name": "HSE06 supercell at one k-point, with the atoms held where r²SCAN left them after a search in PBEsol, and corrected for its size", "program": "VASP 6.6.1, with our DFT code for the band gap and the permittivities, and pydefect 0.10.1 for the correction", "known_error": "Seven anion vacancies' levels were 0.5 eV from measured ones on average."}, "notes": ["The remaining notes are on the crystal's structure and ground state.", "The gap in r²SCAN is typically 20 to 30% too narrow, by our tests."], "structure": {"cell": {"a": 5.753}, "sites": [["Cd", "3c", 0, 0.5, 0.5], ["Zn", "1a", 0, 0, 0], ["S", "4e", 0.2365, 0.2365, 0.2365]], "relaxed_in": "r²SCAN", "starting_structure": "a calculated one from the Materials Project"}, "values": {"host_band_gap_eV": 2.33, "stable_charges": [2, 0], "transition_levels": [{"charges": "+2/0", "above_valence_band_eV": 1.34, "below_conduction_band_eV": 0.99}]}, "ground_state": {"method": "r²SCAN", "program": "our DFT code", "energy_above_hull_meV_per_atom": 13, "magnetic_order": "none"}, "notes_on_the_results": {"notes": ["Charges from +2 to −2 were calculated, in a supercell of 48 atoms whose images lie 10.0 Å apart. There, at one mean-value k-point, away from Γ, VASP relaxed 14 defect structures with PBEsol, and then, with r²SCAN, the best at each charge that the defect held. A relaxation stops, often at its first step in the second functional, once it is predicted to gain under 4 meV more in the first or 8 meV in the second, and that gain is counted. One that runs out of steps may have up to 50 meV left. The size correction (after Kumagai and Oba) uses a static permittivity of 9.1.", "VASP then ran HSE06 on three of the defect's structures and on the perfect cell, with the atoms held. Those are the states that were stable in r²SCAN or might become so, and the hybrid hasn't tested any other charge. The valence-band top is the perfect cell's highest level, moved by r²SCAN's step from its k-point to the true top, and the gap of 2.3 eV is HSE06's by our DFT code.", "As the Fermi level rises through the gap, the defect's charge goes from +2 to 0. (+2/0) lies 1.34 eV above the valence-band top and 0.99 eV below the conduction-band bottom. It takes more than one electron at once (negative U), and there the charge +1 lies 0.49 eV higher. No negative state was found to be stable in the gap.", "Counting from the valence-band top, the study from r²SCAN's energies, in the same gap, has (+2/0) at 1.20 eV.", "At a charge of +2, its nearest Zn (at first 2.36 Å away) moves about 0.65 Å outwards, and its 3 nearest Cd (at first 2.54 Å away) move about 0.6 Å outwards. At a charge of 0, its nearest Zn (at first 2.36 Å away) moves about 0.65 Å outwards, and its 3 nearest Cd (at first 2.54 Å away) move about 0.5 Å inwards."]}, "run_times": {"this_property": ["Our DFT code, r²SCAN single point (8 atoms, 54 k-points): 11 s on 4 vCPUs (Intel Xeon).", "Our DFT code, HSE06 single point (8 atoms, 54 k-points): 15 s on 16 vCPUs (AMD EPYC).", "Our DFT code, r²SCAN single point with band energies (8 atoms, 5×5×5 k-mesh, bands at 4 k-points): 6 s on 4 vCPUs (AMD EPYC).", "Our DFT code, r²SCAN DFPT Γ-point phonons, permittivity and Born charges with their ground state (8 atoms, 5×5×5 k-mesh, further k-points of its own for the field's response): 21 s on 16 vCPUs (AMD EPYC).", "pydefect, finite-size charge corrections, 17 runs: 2 to 4 s each on 4 vCPUs, summing to 43 s.", "Its runs, timed or not, include those on the perfect crystal, and the semilocal search for the defect's structures."]}}